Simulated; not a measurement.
{"material": "amorphous SiO₂/largely crystalline HfO₂ with an oxide layer of Zr", "family": "dipole layers between amorphous silica and largely crystalline hafnia", "design": {"dopant": "Zr", "codopant": null, "share": 50}, "added_cations_1e14_per_cm2": {"Zr": 7.26}, "method": "Learned potentials made this structure. NEP89 quenched the two films, and PET-MAD relaxed them, and then, with every mass set to 25 u, melted the middle of the stack at 5000 K, held it at 3200 K for 4.5 ps, cooled it to 1400 K in 9 ps and then to 100 K, and relaxed it. r²SCAN at 500 eV (PAW, Γ point, dipole correction) then relaxed it for up to 12 steps, towards 0.12 eV/Å. Atoms tagged 0 stayed where the potentials put them, and those tagged 2 moved as one body. The undoped stacks' and crystalline oxides' values were calculated beforehand in the DFT code, with the same PAW files. A threshold shift is the vacuum step of a blank, which is the same stack with a layer of HfO₂, less this stack's.", "check_against_measurements": "This method missed its check: for six elements, differences between mean shifts were 0.32 V off, where 0.25 was allowed and predicting no change gives 0.44. That supports a large change's direction, and not its size. The other quantities are unchecked. No measured shift was compared for Zr.", "limits": "There is no silicon channel, gate metal or fixed charge, and the layer was put at the interface by hand. The potentials have no explicit long-range electrostatics. PET-MAD's energies favour large dipoles more than r²SCAN's do, so it probably exaggerates differences between layers. The slab's free faces can set its gap. The melt's height is fixed by an assumed volume for each oxide, which the added thickness mostly repeats.", "note": "This is one small glass. Its step scatters from glass to glass by 0.6 to 1.2 V, depending on the layer, so only the mean of many is a prediction. A state's shares are as the DFT code divides it among the atoms, and another division would give other shares.", "zero_of_the_shifts": "The blank only adds HfO₂ to HfO₂, which should shift nothing, yet its vacuum step lies 0.26 ± 0.05 V from that of the stack with no layer, for an unknown cause. So the zero of these shifts is unsure by about that much, and those from the blank were mostly more negative than the measured ones. This layer's mean shift is negative from the blank and positive from the stack with no layer, so the calculation doesn't show which way it moves a threshold.", "threshold_shift_of_all_cells_V": {"mean": -0.075, "standard_error": 0.065, "cells": 125, "mean_from_the_stack_with_no_layer": 0.199}, "r2SCAN": {"vacuum_step_hafnia_less_silica_eV": -1.684, "slab_gap_eV": 3.855, "highest_filled_state_shares": {"O": 0.96, "Si": 0.0, "Hf": 0.04, "Zr": 0.0}, "lowest_empty_state_shares": {"O": 0.31, "Si": 0.01, "Hf": 0.03, "Zr": 0.66}, "threshold_shift_V": 0.004, "largest_force_left_eV_per_angstrom": 0.105, "dopants": {"Zr": {"effective_coordination_number": 5.2, "oxygen_bond_angstrom": 2.083, "share_of_its_oxygens_on_Si": 0.41, "share_of_its_oxygens_on_Hf": 0.62}}, "Si_O_Si_bridges": 40, "oxygens_on_one_Si": 16, "O_O_bonds": 0}, "structure_from_the_learned_potentials": {"cell_angstrom": [10.5, 10.5, 29.0], "elements": "O O Si O O Si O Si Si O O O Si O O O O O O O O O O Si O O O O O Si Si O Si Si O O O O Si O O O O Si Si O Si Si Si O O Si Si O Si O O O Si O O O Si O Si O O Si O O O Si O O Hf O O O Hf O Hf O O O O O O Hf O O Hf O O O O O Hf O Hf O Hf O Hf O Hf Hf O Hf Hf Hf O Hf O O Hf O O Hf O Hf O Hf O O O O O O O O Hf Hf O Hf O O O O Hf O Hf O O O O O Zr O Zr O O O O Zr O O O O Zr Zr O O O O O Zr Zr Zr", "tags": "101110010000011110111100011001100101111000100010100000101101001000011010121221211211122112111121122211222212222121212122112212211112111222211212111111111111111111111111", "positions_angstrom": [[6.56, 7.505, 11.043], [4.267, 9.809, 8.684], [0.458, 4.078, 13.154], [8.537, 2.631, 15.694], [1.033, 5.307, 14.134], [1.011, 0.326, 6.637], [6.202, 9.382, 6.764], [4.71, 1.452, 10.841], [4.406, 6.244, 7.106], [1.91, 1.123, 5.535], [3.037, 5.492, 7.496], [6.726, 3.792, 5.076], [10.164, 8.204, 6.524], [1.139, 6.442, 9.871], [5.857, 9.345, 17.754], [1.336, 2.77, 13.468], [8.076, 1.817, 11.575], [7.624, 4.59, 7.494], [3.316, 1.173, 10.029], [5.035, 0.312, 11.964], [0.146, 9.79, 12.041], [4.162, 0.919, 14.753], [8.337, 10.475, 7.754], [10.288, 6.881, 9.066], [7.386, 8.302, 8.803], [1.853, 3.985, 9.244], [8.186, 9.518, 11.022], [5.408, 3.419, 7.358], [9.9, 5.67, 8.06], [1.654, 9.266, 12.012], [6.054, 6.851, 12.414], [10.489, 1.35, 7.342], [3.357, 1.663, 6.062], [1.68, 5.029, 10.472], [8.288, 2.269, 6.422], [0.634, 4.5, 11.598], [2.023, 7.81, 12.655], [5.638, 5.338, 12.015], [7.856, 8.114, 10.312], [9.252, 4.658, 5.572], [2.946, 2.609, 7.343], [0.332, 9.541, 5.911], [2.206, 9.393, 10.462], [2.288, 4.052, 7.671], [7.985, 3.82, 6.104], [8.599, 2.178, 9.058], [7.407, 2.321, 10.166], [4.647, 9.438, 7.143], [2.83, 10.301, 9.253], [0.233, 6.815, 5.889], [1.908, 10.267, 7.861], [6.268, 4.406, 8.347], [8.918, 1.454, 7.661], [4.84, 5.424, 5.74], [8.054, 7.985, 14.479], [10.433, 8.205, 8.138], [2.477, 10.282, 13.069], [6.734, 3.825, 9.801], [7.622, 9.087, 7.418], [9.166, 7.141, 10.222], [4.16, 0.255, 6.29], [5.475, 5.844, 8.314], [8.245, 3.884, 14.641], [4.175, 7.852, 6.896], [10.364, 5.351, 6.527], [8.543, 8.26, 6.365], [1.026, 4.237, 6.67], [4.308, 4.422, 12.061], [3.124, 5.205, 11.231], [4.233, 2.712, 5.146], [6.04, 1.448, 9.908], [5.255, 3.833, 5.761], [2.141, 5.268, 19.136], [6.581, 0.75, 23.864], [2.086, 3.509, 17.595], [6.584, 4.25, 23.874], [1.33, 0.748, 23.864], [3.106, 3.147, 15.835], [2.625, 9.49, 23.495], [10.409, 0.789, 20.291], [7.157, 6.47, 19.846], [9.351, 2.498, 22.105], [4.874, 0.622, 20.269], [9.606, 7.602, 14.732], [7.851, 8.29, 19.659], [9.022, 7.75, 23.916], [6.629, 5.996, 21.912], [5.556, 7.547, 16.684], [4.615, 6.095, 15.498], [6.626, 9.5, 21.907], [4.025, 5.978, 19.246], [0.295, 4.664, 17.329], [4.081, 4.366, 17.798], [5.316, 7.668, 20.269], [6.63, 2.506, 21.91], [4.77, 8.966, 15.406], [8.529, 4.066, 17.477], [1.378, 5.994, 21.912], [2.628, 2.494, 23.498], [6.582, 7.751, 23.865], [2.557, 0.38, 19.84], [10.136, 4.098, 20.249], [7.877, 9.496, 23.49], [4.098, 9.492, 22.105], [10.464, 0.748, 22.39], [7.878, 2.496, 23.494], [9.527, 9.984, 17.531], [7.878, 5.997, 23.497], [2.626, 5.992, 23.5], [10.463, 7.747, 22.391], [3.771, 7.744, 23.922], [9.648, 9.509, 19.443], [3.776, 4.242, 23.924], [1.972, 7.233, 15.545], [5.212, 7.744, 22.394], [10.347, 7.642, 20.248], [4.1, 5.994, 22.111], [4.41, 0.05, 16.691], [1.33, 7.744, 23.867], [10.467, 4.247, 22.395], [7.466, 3.484, 19.292], [6.247, 9.698, 19.696], [9.022, 0.744, 23.915], [9.349, 9.498, 22.099], [8.683, 5.76, 18.674], [3.77, 0.739, 23.918], [1.38, 2.504, 21.911], [4.722, 7.642, 13.03], [2.482, 2.1, 18.945], [3.606, 7.401, 17.834], [0.104, 6.298, 15.802], [5.217, 4.246, 22.398], [5.112, 4.515, 20.226], [8.929, 2.266, 20.009], [9.446, 2.37, 18.096], [4.103, 2.497, 22.111], [1.376, 9.495, 21.908], [9.026, 4.245, 23.918], [5.212, 0.744, 22.392], [1.218, 9.543, 19.04], [0.203, 5.876, 19.313], [1.333, 4.247, 23.872], [7.304, 7.746, 15.887], [9.35, 5.997, 22.108], [0.413, 7.256, 17.609], [2.363, 10.153, 16.14], [4.945, 4.138, 15.541], [7.309, 6.948, 13.441], [2.915, 6.532, 13.939], [9.355, 3.86, 13.447], [3.806, 4.579, 13.617], [6.51, 3.969, 16.999], [7.93, 9.52, 13.883], [2.015, 8.591, 17.382], [4.517, 2.901, 11.592], [5.961, 6.278, 18.28], [8.766, 5.113, 15.651], [7.877, 0.446, 19.729], [4.388, 9.828, 13.508], [9.769, 1.08, 16.361], [3.475, 9.965, 18.401], [1.033, 2.009, 16.523], [10.46, 0.635, 14.56], [5.253, 1.649, 17.451], [6.658, 3.908, 14.35], [5.566, 3.153, 18.664], [1.971, 1.386, 14.759], [8.9, 0.097, 12.452]]}, "structure_after_r2SCAN": {"cell_angstrom": [10.5, 10.5, 29.0], "elements": "O O Si O O Si O Si Si O O O Si O O O O O O O O O O Si O O O O O Si Si O Si Si O O O O Si O O O O Si Si O Si Si Si O O Si Si O Si O O O Si O O O Si O Si O O Si O O O Si O O Hf O O O Hf O Hf O O O O O O Hf O O Hf O O O O O Hf O Hf O Hf O Hf O Hf Hf O Hf Hf Hf O Hf O O Hf O O Hf O Hf O Hf O O O O O O O O Hf Hf O Hf O O O O Hf O Hf O O O O O Zr O Zr O O O O Zr O O O O Zr Zr O O O O O Zr Zr Zr", "tags": "101110010000011110111100011001100101111000100010100000101101001000011010121221211211122112111121122211222212222121212122112212211112111222211212111111111111111111111111", "positions_angstrom": [[6.48, 7.365, 10.893], [4.267, 9.809, 8.684], [0.159, 4.116, 12.925], [8.226, 2.689, 15.367], [0.762, 5.32, 13.91], [1.011, 0.326, 6.637], [6.202, 9.382, 6.764], [4.659, 1.488, 10.729], [4.406, 6.244, 7.106], [1.91, 1.123, 5.535], [3.037, 5.492, 7.496], [6.726, 3.792, 5.076], [10.164, 8.204, 6.524], [1.167, 6.485, 9.805], [5.463, 9.393, 17.501], [0.984, 2.779, 13.237], [7.969, 1.831, 11.556], [7.624, 4.59, 7.494], [3.258, 1.201, 9.943], [4.952, 0.359, 11.861], [-0.035, 9.832, 11.777], [3.884, 0.955, 14.542], [8.337, 10.475, 7.754], [10.288, 6.881, 9.066], [7.386, 8.302, 8.803], [1.838, 3.964, 9.228], [7.99, 9.431, 11.132], [5.408, 3.419, 7.358], [9.9, 5.67, 8.06], [1.455, 9.308, 11.851], [5.855, 6.888, 12.279], [10.489, 1.35, 7.342], [3.357, 1.663, 6.062], [1.585, 5.043, 10.394], [8.288, 2.269, 6.422], [0.415, 4.539, 11.387], [1.792, 7.87, 12.539], [5.464, 5.353, 11.964], [7.808, 8.068, 10.314], [9.252, 4.658, 5.572], [2.946, 2.609, 7.343], [0.332, 9.541, 5.911], [2.177, 9.381, 10.386], [2.288, 4.052, 7.671], [7.985, 3.82, 6.104], [8.599, 2.178, 9.058], [7.371, 2.331, 10.125], [4.647, 9.438, 7.143], [2.821, 10.301, 9.217], [0.233, 6.815, 5.889], [1.908, 10.267, 7.861], [6.268, 4.406, 8.347], [8.918, 1.454, 7.661], [4.84, 5.424, 5.74], [7.777, 8.1, 14.414], [10.433, 8.205, 8.138], [2.245, 10.368, 12.876], [6.734, 3.845, 9.802], [7.622, 9.087, 7.418], [9.164, 7.145, 10.224], [4.16, 0.255, 6.29], [5.475, 5.844, 8.314], [7.919, 3.955, 14.346], [4.175, 7.852, 6.896], [10.364, 5.351, 6.527], [8.543, 8.26, 6.365], [1.026, 4.237, 6.67], [4.166, 4.42, 11.98], [2.968, 5.254, 11.229], [4.233, 2.712, 5.146], [5.996, 1.484, 9.81], [5.255, 3.833, 5.761], [1.766, 5.288, 18.832], [6.129, 0.786, 23.55], [1.704, 3.514, 17.313], [6.132, 4.285, 23.56], [0.878, 0.783, 23.551], [2.754, 3.109, 15.595], [2.174, 9.526, 23.182], [10.047, 0.811, 19.972], [6.781, 6.499, 19.559], [8.899, 2.533, 21.791], [4.496, 0.672, 19.973], [9.339, 7.689, 14.561], [7.446, 8.324, 19.356], [8.571, 7.785, 23.603], [6.177, 6.032, 21.598], [5.234, 7.581, 16.444], [4.315, 6.12, 15.268], [6.174, 9.535, 21.593], [3.641, 6.005, 18.946], [-0.075, 4.676, 17.044], [3.722, 4.374, 17.518], [4.909, 7.691, 19.967], [6.178, 2.542, 21.596], [4.438, 8.984, 15.177], [8.184, 4.12, 17.187], [0.926, 6.029, 21.598], [2.176, 2.529, 23.184], [6.13, 7.786, 23.552], [2.046, 0.386, 19.543], [9.747, 4.13, 19.937], [7.426, 9.532, 23.177], [3.646, 9.528, 21.791], [10.012, 0.783, 22.077], [7.426, 2.531, 23.181], [9.091, 10.022, 17.22], [7.426, 6.032, 23.183], [2.175, 6.027, 23.186], [10.011, 7.782, 22.077], [3.319, 7.779, 23.608], [9.224, 9.535, 19.115], [3.324, 4.278, 23.61], [1.681, 7.23, 15.313], [4.76, 7.78, 22.08], [9.932, 7.68, 19.946], [3.648, 6.03, 21.798], [4.06, 0.087, 16.459], [0.878, 7.779, 23.553], [10.015, 4.283, 22.081], [7.12, 3.548, 19.045], [5.855, 9.751, 19.429], [8.571, 0.78, 23.602], [8.898, 9.533, 21.785], [8.32, 5.81, 18.384], [3.319, 0.774, 23.604], [0.928, 2.539, 21.597], [4.494, 7.684, 12.797], [2.031, 2.11, 18.658], [3.258, 7.443, 17.572], [-0.201, 6.308, 15.538], [4.765, 4.282, 22.085], [4.698, 4.532, 19.944], [8.566, 2.299, 19.684], [9.042, 2.379, 17.772], [3.651, 2.532, 21.797], [0.924, 9.53, 21.594], [8.574, 4.28, 23.604], [4.76, 0.78, 22.078], [0.783, 9.549, 18.705], [-0.165, 5.92, 19.027], [0.882, 4.282, 23.559], [7.05, 7.814, 15.828], [8.899, 6.032, 21.794], [0.078, 7.27, 17.339], [2.009, 10.197, 15.853], [4.623, 4.126, 15.331], [7.031, 7.074, 13.377], [2.676, 6.537, 13.735], [9.043, 3.991, 13.165], [3.561, 4.508, 13.492], [6.177, 3.981, 16.757], [7.667, 9.655, 13.914], [1.67, 8.608, 17.077], [4.423, 2.939, 11.448], [5.596, 6.268, 18.007], [8.425, 5.175, 15.372], [7.5, 0.483, 19.445], [4.145, 9.845, 13.295], [9.382, 1.101, 16.033], [3.054, 10.003, 18.138], [0.644, 2.027, 16.222], [10.106, 0.645, 14.232], [4.884, 1.694, 17.21], [6.326, 3.942, 14.114], [5.219, 3.186, 18.428], [1.709, 1.426, 14.513], [8.774, 0.138, 12.453]]}, "run_times": ["melt and quench of 2 cells with the learned potential PET-MAD, 64 runs (168 atoms): 2,068 to 5,684 s each on 4 vCPUs (AMD EPYC, Intel Xeon).", "r²SCAN relaxation, 127 runs (168 atoms): 86 to 1,013 s each on 16 vCPUs (AMD EPYC, Intel Xeon).", "HSE06 single point, 4 runs (168 atoms): 453 to 601 s each on 16 vCPUs (AMD EPYC)."]}